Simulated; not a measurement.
{"formula": "CoMn2Te4", "space_group": "Fd-3m", "property": "magnetic ground state among collinear orders", "method": {"name": "r²SCAN", "program": "dft", "known_error": "On metals of V to Ni other than oxides and halides in our tests, it told rightly whether a magnet has a net moment or is an antiferromagnet in 82 of 96, made strong magnets' net moments 14% too large on average, and gave moments to 13 of 22 that have no magnetic order. Its competing phases and elements may have used any of our builds. Put on one zero, their energies agreed within 0.13 meV per atom in nine of ten, but about one magnetic run in fifty ended in another state."}, "notes": ["The moments are spins alone, and a site's is that within a sphere whose radius is about 0.4 of its atom's shortest bond.", "The values with spin–orbit coupling rest on a further run, with no atom moved and the spins started along c. All the others leave it out.", "The polarisation is averaged over about 0.1 eV.", "Moments that are too large can reverse the polarisation's sign, as they do in iron.", "In our tests r²SCAN made most magnetic metals' net moments too large, a few by over half. A weak moment can be several times too large, and even a large one may not be real."], "caution": "Some of these results are doubtful; see the notes after them.", "structure": {"origin_choice": 2, "cell": {"a": 11.319}, "sites": [["Co", "8a", 0.125, 0.125, 0.125], ["Mn", "16d", 0.5, 0.5, 0.5], ["Te", "32e", 0.2541, 0.2541, 0.2541]], "relaxed_in": "r²SCAN", "starting_structure": "a calculated one from the Open Quantum Materials Database"}, "values": {"magnetic_order": "ferrimagnetic", "kind_of_order_is_decided_in_this_method": true, "net_moment_μB_per_formula_unit": 5.2, "magnetisation_T": 0.33, "site_moments_μB": {"Co": -2.11, "Mn": 4.01, "Te": -0.12}, "spin_polarisation_at_fermi_level_percent": 70, "with_spin_orbit": {"sizes_of_spin_moments_μB": {"Co": 2.1, "Mn": 4.02}, "net_spin_moment_μB_per_formula_unit": 5.32}, "without_it_on_the_same_k_points": {"sizes_of_spin_moments_μB": {"Co": 2.1, "Mn": 4.02}, "net_spin_moment_μB_per_formula_unit": 5.3}, "list_of_orders": [{"order": "the ground state's order (spins opposed in none of the Mn–Mn pairs at 4.06 Å and all of the Co–Mn pairs at 4.76 Å)", "energy_meV_per_magnetic_atom": -114}, {"order": "spins opposed in none of the Mn–Mn pairs at 4.06 Å and half of the Co–Mn pairs at 4.76 Å", "energy_meV_per_magnetic_atom": -66}, {"order": "spins opposed in half of the Mn–Mn pairs at 4.06 Å and 3/4 of the Co–Mn pairs at 4.76 Å", "energy_meV_per_magnetic_atom": -57}, {"order": "parallel spins", "energy_meV_per_magnetic_atom": 0}]}, "ground_state": {"method": "r²SCAN", "program": "dft", "energy_above_hull_meV_per_atom": 78}, "notes_on_the_results": {"notes": ["By their coarse meshes of k-points, the list's energies can be several meV off.", "Spins are parallel out to 4.00 Å, and opposed in all of the Co–Mn pairs at 4.69 Å and in none of the Co–Co pairs at 4.90 Å.", "This is the lowest state found from nine collinear starts. The list's distances and energies, per Co or Mn atom, are from rougher runs with fewer k-points, on the structure relaxed from parallel spins. With the two compared states relaxed and with the full k-points, this state lies 135 meV per Co or Mn atom below parallel spins. The list leaves out further states, from −32 up.", "The Co and Mn ions lie on a symmetry axis and, by a rough count from the net moment, may have their d level partly filled, and no run started from a Jahn–Teller distortion that alternates from ion to ion. So r²SCAN could have missed a gap that needs such a distortion, or an order of the orbitals or charges."]}}